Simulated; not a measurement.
{"material": "amorphous Al₀.₅Si₀.₅O₀.₇N₀.₇ on Si", "family": "amorphous insulators on silicon, germanium and other cubic channels", "design": {"channel": "Si", "host": "Al", "guest": "Si", "share": 0.5, "nitrogen": 0.5}, "what": "one cell of amorphous Al₀.₅Si₀.₅O₀.₇N₀.₇", "formula": "Al26N36O37Si26", "method": "Quenched from the melt with the learned potential PET-MAD, which also gave the vibrations, and relaxed with its cell in r²SCAN (our DFT code). The gap with vibrations is from one snapshot, so its difference from the gap at rest is noisy. A gap is at Γ. It passes over one filled level for every 20 anions, and up to as many empty ones that are spread over fewer than ten atoms. The optical permittivity is from r²SCAN in VASP.", "check_against_measurements": {"summary": "This method failed its check, against internal photoemission from one group on 12 channels and photoemission from seven groups on silicon. Between channels, a change in the insulator's conduction edge over the channel's valence edge was 0.68 eV off (root mean square), where 0.5 was allowed and predicting no change gives 0.70. A change of insulator was 0.69 eV off for electrons, against 0.64, and 0.87 for holes, against 0.92. Without silica, both were about twice as far off as predicting no change. Against internal photoemission, the conduction edges of insulators other than silica lay 0.5 eV too low on silicon, on average, and 0.5 eV too high on germanium. Barriers for holes were 0.7 eV too high on average, and Al₂O₃'s and HfO₂'s on silicon 0.9 to 2.3 eV too high. Nine of the alloy channels weren't compared, SiGe among them. The channel's gap, which the barrier for electrons subtracts, is unchecked, as are the density, the permittivity and the bonds.", "properties": {}}, "caveats": ["By our own rule, a cell is partly crystallised if its cations' strongest Bragg peak is over half a perfect crystal's. Glassy ones have 0.15 to 0.4 of it, and some lie between.", "The hybrid's gaps of these glasses can miss those of real films by about 2 eV either way. Silica's is 9.9 eV against a measured 8.9 (Afanas'ev and Stesmans, 2000)."], "quench_ps": 14.1, "partly_crystallised": false, "density_g_cm3": 2.743, "optical_permittivity_zz": 3.159, "gap_ev": {"r2scan": 3.879, "hse06": 4.787, "dielectric_dependent_pbe0": 6.129, "dielectric_dependent_pbe0_with_vibrations": 5.808}, "cations": {"Al": {"anions_around": 4.231, "median_bond_angstrom": 1.869}, "Si": {"anions_around": 3.962, "median_bond_angstrom": 1.693}}, "largest_force_left_ev_angstrom": 0.015, "structure_from_learned_potential": {"lattice_angstrom": [[11.583, 0.0, 0.0], [0.0, 11.583, 0.0], [0.0, 0.0, 11.583]], "sites_fractional": [["N", 0.1547, 0.7596, 0.0467], ["O", 0.4018, 0.2153, 0.5143], ["O", 0.0389, 0.0279, 0.6605], ["O", 0.393, 0.6198, 0.567], ["Al", 0.1498, 0.081, 0.3352], ["Si", 0.9957, 0.1269, 0.7561], ["Al", 0.3548, 0.0837, 0.1577], ["Al", 0.7622, 0.2242, 0.1519], ["O", 0.508, 0.3394, 0.3581], ["O", 0.0143, 0.7884, 0.5837], ["Si", 0.6289, 0.7571, 0.6825], ["Si", 0.5688, 0.5551, 0.8217], ["Si", 0.6603, 0.7547, 0.2253], ["N", 0.5961, 0.6152, 0.6878], ["O", 0.0652, 0.4082, 0.3306], ["O", 0.4467, 0.4886, 0.7651], ["O", 0.1523, 0.5786, 0.2133], ["Al", 0.0826, 0.8814, 0.6729], ["Al", 0.3267, 0.6411, 0.4327], ["Al", 0.9339, 0.3991, 0.082], ["O", 0.8116, 0.47, 0.0124], ["Si", 0.683, 0.4157, 0.9827], ["Al", 0.5269, 0.589, 0.0632], ["Al", 0.7588, 0.1627, 0.4283], ["N", 0.2503, 0.4144, 0.9428], ["Al", 0.0627, 0.6489, 0.1094], ["Si", 0.0432, 0.5512, 0.7435], ["Al", 0.4199, 0.8784, 0.2772], ["N", 0.7708, 0.8042, 0.7107], ["O", 0.0314, 0.0364, 0.4238], ["N", 0.2832, 0.3744, 0.4189], ["N", 0.3307, 0.9086, 0.1403], ["O", 0.8803, 0.0296, 0.2535], ["Al", 0.543, 0.269, 0.0259], ["O", 0.9325, 0.837, 0.3551], ["Si", 0.2686, 0.291, 0.5358], ["N", 0.425, 0.271, 0.9121], ["N", 0.0565, 0.4179, 0.8069], ["Al", 0.3425, 0.3773, 0.8164], ["Si", 0.8228, 0.978, 0.136], ["O", 0.7344, 0.2064, 0.7614], ["N", 0.8173, 0.0167, 0.4799], ["N", 0.2529, 0.869, 0.6495], ["Al", 0.1475, 0.7578, 0.8855], ["Al", 0.8873, 0.5797, 0.9424], ["Si", 0.3549, 0.8495, 0.7583], ["Si", 0.9714, 0.2954, 0.304], ["O", 0.1201, 0.0072, 0.2042], ["Si", 0.9819, 0.9651, 0.9243], ["O", 0.9111, 0.2346, 0.4211], ["N", 0.9937, 0.24, 0.6605], ["O", 0.2905, 0.1543, 0.297], ["N", 0.9612, 0.6108, 0.3807], ["N", 0.2552, 0.1662, 0.0576], ["O", 0.5086, 0.418, 0.5661], ["O", 0.7486, 0.7112, 0.3271], ["N", 0.556, 0.434, 0.052], ["O", 0.0453, 0.3061, 0.022], ["Si", 0.3067, 0.8968, 0.5153], ["O", 0.3785, 0.6419, 0.0865], ["Si", 0.641, 0.1685, 0.6678], ["Al", 0.2283, 0.1029, 0.9116], ["Si", 0.5273, 0.3004, 0.4926], ["O", 0.4268, 0.9783, 0.5401], ["N", 0.3012, 0.806, 0.8801], ["O", 0.6249, 0.8301, 0.5541], ["N", 0.7053, 0.273, 0.0038], ["Al", 0.0164, 0.1555, 0.5276], ["O", 0.5379, 0.6436, 0.9196], ["O", 0.251, 0.9982, 0.4353], ["N", 0.8738, 0.3245, 0.2021], ["N", 0.2497, 0.3297, 0.6786], ["N", 0.7394, 0.8571, 0.148], ["O", 0.1385, 0.6367, 0.7976], ["Si", 0.0898, 0.5519, 0.345], ["N", 0.0832, 0.2125, 0.2548], ["N", 0.905, 0.075, 0.8581], ["N", 0.3152, 0.3852, 0.1926], ["Al", 0.7418, 0.144, 0.9038], ["Al", 0.323, 0.7767, 0.0359], ["O", 0.1645, 0.2004, 0.4957], ["N", 0.6443, 0.0235, 0.6487], ["Al", 0.3774, 0.0936, 0.4171], ["N", 0.647, 0.2274, 0.5286], ["O", 0.5072, 0.1918, 0.7145], ["N", 0.9199, 0.9123, 0.0453], ["N", 0.6889, 0.1693, 0.2837], ["Si", 0.391, 0.4176, 0.3271], ["Al", 0.1637, 0.912, 0.0987], ["Al", 0.7585, 0.9271, 0.5939], ["O", 0.7775, 0.0908, 0.0678], ["Si", 0.8883, 0.7093, 0.3064], ["Al", 0.3184, 0.3122, 0.0441], ["Al", 0.2078, 0.3073, 0.2927], ["Al", 0.1055, 0.1454, 0.1078], ["N", 0.8245, 0.7224, 0.9404], ["N", 0.4746, 0.0261, 0.3149], ["N", 0.1142, 0.011, 0.9749], ["Si", 0.8755, 0.7588, 0.8065], ["Al", 0.3053, 0.5502, 0.1863], ["O", 0.3565, 0.0578, 0.8358], ["N", 0.4895, 0.1678, 0.1334], ["Si", 0.9124, 0.9711, 0.3789], ["N", 0.9206, 0.6962, 0.1611], ["N", 0.0229, 0.5246, 0.015], ["O", 0.6707, 0.4643, 0.8488], ["Si", 0.1089, 0.3051, 0.7269], ["N", 0.1749, 0.6186, 0.4401], ["Al", 0.0411, 0.6588, 0.5163], ["Si", 0.1071, 0.4184, 0.9465], ["O", 0.3479, 0.8037, 0.4154], ["O", 0.9175, 0.6131, 0.7903], ["Si", 0.4704, 0.1455, 0.8435], ["Si", 0.5609, 0.1208, 0.2476], ["O", 0.0279, 0.5411, 0.6101], ["O", 0.586, 0.0972, 0.906], ["Si", 0.481, 0.5387, 0.6285], ["Si", 0.5389, 0.936, 0.6135], ["Si", 0.8462, 0.7848, 0.0691], ["O", 0.6389, 0.6514, 0.1363], ["N", 0.0085, 0.8441, 0.8241], ["O", 0.5401, 0.797, 0.2741], ["O", 0.1255, 0.1841, 0.8178], ["N", 0.4954, 0.8409, 0.7186], ["N", 0.3959, 0.562, 0.3153]]}, "structure_after_r2scan": {"lattice_angstrom": [[11.165, -0.299, -0.21], [-0.299, 11.596, 0.09], [-0.21, 0.09, 11.833]], "sites_fractional": [["N", 0.1462, 0.7656, 0.0434], ["O", 0.4107, 0.2214, 0.513], ["O", 0.0348, 0.0254, 0.659], ["O", 0.3885, 0.6055, 0.5779], ["Al", 0.1519, 0.0866, 0.3367], ["Si", 0.9966, 0.1249, 0.7501], ["Al", 0.3393, 0.0812, 0.1636], ["Al", 0.7582, 0.2162, 0.1489], ["O", 0.5228, 0.3643, 0.3661], ["O", 0.9996, 0.7885, 0.5837], ["Si", 0.6263, 0.7589, 0.6869], ["Si", 0.5669, 0.5552, 0.826], ["Si", 0.6495, 0.7526, 0.21], ["N", 0.6002, 0.6143, 0.6969], ["O", 0.0554, 0.4175, 0.3417], ["O", 0.4497, 0.4727, 0.7667], ["O", 0.1444, 0.5879, 0.2219], ["Al", 0.0811, 0.8791, 0.6723], ["Al", 0.3252, 0.6483, 0.4489], ["Al", 0.9304, 0.3979, 0.083], ["O", 0.7941, 0.4659, 0.0311], ["Si", 0.6566, 0.4042, 0.9933], ["Al", 0.5044, 0.5864, 0.052], ["Al", 0.7617, 0.1599, 0.4245], ["N", 0.2583, 0.4036, 0.9412], ["Al", 0.0583, 0.6471, 0.1065], ["Si", 0.0364, 0.5524, 0.7461], ["Al", 0.4126, 0.878, 0.2877], ["N", 0.7741, 0.8077, 0.7154], ["O", 0.0315, 0.0358, 0.4191], ["N", 0.2913, 0.3812, 0.4237], ["N", 0.3175, 0.9113, 0.1532], ["O", 0.8772, 0.0242, 0.2468], ["Al", 0.5348, 0.1886, 0.9968], ["O", 0.9335, 0.8366, 0.3479], ["Si", 0.2748, 0.2936, 0.5355], ["N", 0.3965, 0.2164, 0.884], ["N", 0.0553, 0.4167, 0.8044], ["Al", 0.3406, 0.3608, 0.8146], ["Si", 0.828, 0.9742, 0.1256], ["O", 0.7482, 0.2174, 0.7638], ["N", 0.815, 0.0118, 0.4719], ["N", 0.2488, 0.865, 0.6516], ["Al", 0.1513, 0.761, 0.8859], ["Al", 0.8686, 0.5674, 0.9387], ["Si", 0.3604, 0.8702, 0.7673], ["Si", 0.9745, 0.2997, 0.3063], ["O", 0.1251, 0.0261, 0.198], ["Si", 0.9927, 0.9688, 0.9212], ["O", 0.9151, 0.2313, 0.4181], ["N", 0.991, 0.2344, 0.6523], ["O", 0.3036, 0.1585, 0.3041], ["N", 0.9457, 0.6105, 0.3827], ["N", 0.2667, 0.1975, 0.0758], ["O", 0.526, 0.4174, 0.5748], ["O", 0.7369, 0.7141, 0.3155], ["N", 0.5147, 0.4239, 0.0374], ["O", 0.0406, 0.3027, 0.0234], ["Si", 0.3032, 0.8982, 0.523], ["O", 0.366, 0.6479, 0.0911], ["Si", 0.6615, 0.1735, 0.6603], ["Al", 0.2367, 0.1478, 0.9281], ["Si", 0.542, 0.3092, 0.493], ["O", 0.4295, 0.985, 0.5503], ["N", 0.3087, 0.816, 0.8876], ["O", 0.626, 0.8323, 0.5573], ["N", 0.6874, 0.2635, 0.0043], ["Al", 0.0165, 0.1489, 0.5246], ["O", 0.5258, 0.6417, 0.9153], ["O", 0.2506, 0.9965, 0.436], ["N", 0.8745, 0.3191, 0.2003], ["N", 0.2505, 0.3322, 0.673], ["N", 0.7372, 0.8517, 0.1302], ["O", 0.1365, 0.6406, 0.8008], ["Si", 0.0791, 0.5587, 0.3512], ["N", 0.0898, 0.2235, 0.2608], ["N", 0.9061, 0.0712, 0.853], ["N", 0.3242, 0.4089, 0.2074], ["Al", 0.7558, 0.1442, 0.8977], ["Al", 0.3184, 0.79, 0.0429], ["O", 0.1698, 0.1965, 0.4948], ["N", 0.662, 0.0279, 0.6492], ["Al", 0.3865, 0.0927, 0.427], ["N", 0.6633, 0.2329, 0.5243], ["O", 0.5234, 0.1951, 0.6993], ["N", 0.9328, 0.9122, 0.0441], ["N", 0.6918, 0.1641, 0.2809], ["Si", 0.4022, 0.4412, 0.3414], ["Al", 0.1482, 0.9186, 0.0984], ["Al", 0.7694, 0.9247, 0.5947], ["O", 0.7864, 0.0905, 0.0588], ["Si", 0.8812, 0.7081, 0.3016], ["Al", 0.3513, 0.3503, 0.0655], ["Al", 0.2297, 0.3064, 0.2948], ["Al", 0.1082, 0.1696, 0.1133], ["N", 0.8256, 0.716, 0.9394], ["N", 0.4821, 0.0185, 0.3364], ["N", 0.1285, 0.0271, 0.9733], ["Si", 0.8773, 0.7565, 0.8093], ["Al", 0.3033, 0.5706, 0.2073], ["O", 0.38, 0.0147, 0.7788], ["N", 0.495, 0.1224, 0.1271], ["Si", 0.9071, 0.9674, 0.3727], ["N", 0.9167, 0.6928, 0.161], ["N", 0.0199, 0.5188, 0.0096], ["O", 0.6687, 0.4676, 0.8656], ["Si", 0.1053, 0.3107, 0.7198], ["N", 0.167, 0.6282, 0.4469], ["Al", 0.0286, 0.6601, 0.5188], ["Si", 0.1088, 0.4149, 0.9438], ["O", 0.3517, 0.8079, 0.4287], ["O", 0.9082, 0.6081, 0.7925], ["Si", 0.471, 0.1228, 0.8044], ["Si", 0.564, 0.0976, 0.2494], ["O", 0.0176, 0.5435, 0.6148], ["O", 0.586, 0.0896, 0.8914], ["Si", 0.4851, 0.5302, 0.6349], ["Si", 0.5469, 0.9371, 0.6177], ["Si", 0.8485, 0.7803, 0.0645], ["O", 0.6232, 0.6419, 0.1318], ["N", 0.0137, 0.8469, 0.8251], ["O", 0.5303, 0.8048, 0.2485], ["O", 0.1265, 0.1937, 0.8155], ["N", 0.501, 0.8384, 0.719], ["N", 0.4007, 0.5854, 0.3335]]}, "run_times": ["r²SCAN and HSE06 on the channel's crystal in our DFT code (8 atoms): 26 s on 16 vCPUs (Intel Xeon).", "melt, quench and vibrations of the glass with PET-MAD, 6 runs (125 atoms): 3,149 to 3,242 s each on 4 vCPUs (AMD EPYC).", "r²SCAN relaxation of the glass in our DFT code, 6 runs (125 atoms): 119 to 479 s each on 16 vCPUs (AMD EPYC).", "levels of the glass in our DFT code, once with HSE06 and twice with dielectric-dependent PBE0, 6 runs (125 atoms): 176 to 347 s each on 16 vCPUs (AMD EPYC, Intel Xeon).", "melt and quench of the insulator on the channel with PET-MAD, 10 runs (245 atoms): 767 to 2,510 s each on 16 vCPUs (AMD EPYC, Intel Xeon).", "r²SCAN relaxation of the stack in our DFT code, 10 runs (245 atoms): 85 to 285 s each on 16 vCPUs (AMD EPYC, Intel Xeon)."]}